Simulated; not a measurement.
{"formula": "Rb2Ca2UO6", "space_group": "C2/m", "property": "Bader charges", "method": {"name": "r²SCAN, with Bader's analysis of the density", "program": "our DFT code", "known_error": "In our tests on over 100 crystals, our DFT code's and VASP's mean charges of an element differed by 0.01 e in the median, and by about 0.3 e at most, in perchlorates, where our DFT code's match a calculation with all the electrons."}, "notes": ["A Bader charge is not an oxidation state: in a salt it's usually smaller, and in an alloy it also counts how the atoms share the space.", "Our own script averages the atoms' charges, and gives any maximum of the density on a bond between two like atoms of a non-metal or metalloid to those atoms.", "The values leave out spin–orbit coupling.", "The remaining notes are on the crystal's structure and ground state.", "Where empty 5f levels set the gap, that in r²SCAN can be far narrower than a hybrid functional's, and we haven't tested it against measurement.", "With spin–orbit coupling a gap in r²SCAN is usually too narrow, so it needn't be nearer the real one than the gap without."], "structure": {"cell": {"a": 6.042, "b": 10.266, "c": 6.891, "beta": 108.34}, "sites": [["Rb", "4g", 0, 0.175, 0], ["Ca", "4h", 0, 0.3358, 0.5], ["U", "2c", 0, 0, 0.5], ["O", "4i", 0.2334, 0, 0.3313], ["O", "8j", 0.2055, 0.1526, 0.6676]], "relaxed_in": "r²SCAN", "starting_structure": "a calculated one from the Alexandria database"}, "values": {"mean_charges_e": {"Rb": 0.85, "Ca": 1.57, "U": 2.9, "O": -1.29}, "mean_basin_volumes_Å3": {"Rb": 25.7, "Ca": 12.2, "U": 14.5, "O": 17.4}}, "ground_state": {"method": "r²SCAN", "program": "our DFT code", "energy_above_hull_meV_per_atom": 34, "magnetic_order": "none"}, "notes_on_the_results": {"notes": ["The basins leave out 4% of the cell, where the density is under 0.001 electrons per bohr³."]}, "run_times": {"this_property": ["Our DFT code, r²SCAN single point with Bader charges (11 atoms, 192 k-points): 40 s on 4 vCPUs (Intel Xeon)."]}}